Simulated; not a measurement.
{"formula": "Fr2Mn3S4", "space_group": "Ibam", "property": "refractive index and optical absorption", "method": {"name": "r²SCAN+rVV10 by independent particles, moved to HSE06's gap, without excitons, local fields, phonons or spin–orbit coupling", "program": "dft", "known_error": "We have no test on magnets, and in our tests on 54 other crystals with direct gaps over 1.2 eV, it missed the refractive index measured below the gap by 3% on average."}, "notes": ["In a magnet one shift for all transitions is crude, and those within an ion's own shell, which colour many such crystals, are missing.", "The onsets share the error of HSE06's gap. In our tests on eight chalcogenides of divalent manganese, HSE06 missed the measured gap by 0.3 eV on average, and was about 1 eV too narrow in the one oxide.", "The remaining notes are on the crystal's structure and ground state.", "Nearly all the compounds of Fr from which the hull is built are copies of like elements' compounds, so a missing competing phase is likelier than usual.", "Without a U, the gap in r²SCAN+rVV10 of a compound with moments on an open d shell can be several times too narrow.", "r²SCAN+rVV10 can choose the wrong magnetic order, or give one to a crystal that really has none."], "values": {"refractive_index_at_long_wavelengths": 2.14, "electronic_permittivity": 4.57, "refractive_index_at_589_nm": 2.22, "refractive_index_at_589_nm_by_polarisation": {"along a": 2.26, "along b": 2.26, "along c": 2.15}, "birefringence_at_long_wavelengths": 0.093, "birefringence_at_589_nm": 0.116, "abbe_number": 17, "onset_of_direct_absorption_at_1_per_μm_eV": 3.6, "onset_above_band_gap_eV": 0.14, "onset_of_direct_absorption_at_10_per_μm_eV": 4.04, "direct_absorption_at_589_nm_per_μm": 0, "efficiency_of_an_ideal_solar_cell_0.5_μm_thick_by_direct_absorption_percent": 1.0}, "structure": {"cell": {"a": 5.844, "b": 11.468, "c": 14.295}, "sites": [["Fr", "8j", 0.2356, 0.3792, 0], ["Mn", "4a", 0, 0, 0.25], ["Mn", "8g", 0, 0.2619, 0.25], ["S", "16k", 0.2264, 0.1329, 0.157]], "relaxed_in": "r²SCAN+rVV10", "starting_structure": "a guess, made by putting other elements into another crystal's structure, with its cell estimated from like compounds, by learned potentials and a fit to DFT's volumes"}, "ground_state": {"method": "r²SCAN+rVV10", "program": "dft", "energy_above_hull_meV_per_atom": 0, "magnetic_order": "antiferromagnetic"}, "notes_on_the_results": {"notes": ["Every transition is moved up by 1.21 eV, which makes the least direct gap 3.51 eV, as in HSE06. The band gap in HSE06 is 3.45 eV, and without phonons nothing is absorbed between the two.", "The transition across r²SCAN+rVV10's least direct gap, at Γ, is weak: its Kane energy 2|p|²/m is 0.18 eV, as a mean over polarisations (0.54 along a, 0.00 along b and 0.00 along c). The first transition at that point whose mean Kane energy is 1 eV or more lies 0.65 eV higher.", "Some polarisation reaches 1 per μm at 3.52 eV, and at 3.69 eV all of them do, a spread of 0.17 eV. By axis, it is first reached at 3.52 eV along a, 3.69 eV along b and 3.69 eV along c.", "Up to 11 eV, the mean ε₂, smoothed by 0.1 eV, has peaks of 4.3 at 5.4 eV and 5.2 at 8.1 eV."]}, "run_times": {"this_property": ["HSE06 single point with band energies (18 atoms, 16 k-points, bands at 1 k-point, spin-polarised): 33 s on 32 vCPUs (Intel Xeon).", "r²SCAN+rVV10 single point with independent-particle optics, 2 runs (18 atoms, 80 k-points, spin-polarised): 51 s (1 k-point for the optics, 63 empty bands) and 28 min (116 empty bands, k·p interpolation between the k-points) on 16 vCPUs (AMD EPYC).", "Together these used 8.0 vCPU-hours."]}}